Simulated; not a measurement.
{"formula": "KMo3Te3", "space_group": "P6_3/m", "property": "Bader charges", "method": {"name": "r²SCAN+rVV10, with Bader's analysis of the density", "program": "our DFT code", "known_error": "In our tests on over 100 crystals, our DFT code's and VASP's mean charges of an element differed by 0.01 e in the median, and by about 0.3 e at most, in perchlorates, where our DFT code's match a calculation with all the electrons."}, "notes": ["A Bader charge is not an oxidation state: in a salt it's usually smaller, and in an alloy it also counts how the atoms share the space.", "Our own script averages the atoms' charges, and gives any maximum of the density on a bond between two like atoms of a non-metal or metalloid to those atoms.", "Electrons between the atoms, as in an electride, count as an atom's unless the density has a maximum there.", "The values leave out spin–orbit coupling."], "caution": "The crystal's structure or ground state is in some doubt; see the notes after the results.", "structure": {"cell": {"a": 9.637, "c": 4.589}, "sites": [["K", "2c", "1/3", "2/3", 0.25], ["Mo", "6h", 0.031, 0.1711, 0.25], ["Te", "6h", 0.3659, 0.3009, 0.25]], "relaxed_in": "r²SCAN+rVV10", "starting_structure": "a calculated one from the Materials Project"}, "values": {"mean_charges_e": {"K": 0.8, "Mo": 0.48, "Te": -0.74}, "mean_basin_volumes_Å3": {"K": 21.2, "Mo": 15.3, "Te": 39.1}}, "ground_state": {"method": "r²SCAN+rVV10", "program": "our DFT code", "energy_above_hull_meV_per_atom": 0, "magnetic_order": "none"}, "notes_on_the_results": {"notes": ["The remaining notes are on the crystal's structure and ground state.", "The ground state's bands, in r²SCAN+rVV10, touch or overlap only slightly, and that functional can close a real gap."]}, "run_times": {"this_property": ["Our DFT code, r²SCAN+rVV10 single point with Bader charges (14 atoms, 275 k-points): 16 s on 16 vCPUs (AMD EPYC)."]}}